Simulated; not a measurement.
{"formula": "AlO(OH)", "space_group": "Pnma", "property": "relaxed structure and ground state", "method": {"name": "BEEF-vdW", "program": "VASP 6.6.1", "in_general": "The crystal is relaxed with density functional theory in VASP, a plane-wave PAW code, using BEEF-vdW, a nonlocal van der Waals functional that was trained on molecules, solids and surfaces, with spin. DFT starts from a learned potential's guess (PET-MAD or PET-OMat) where that lies near the starting structure, and from the starting structure too where the guess goes far. A few collinear magnetic orders are tried wherever a moment survives, and the relaxation keeps the starting symmetry unless such an order lowers it. All this is at 0 K, for perfectly ordered crystals, without zero-point energy, spin–orbit coupling or a Hubbard U. VASP gives the energies, forces and stresses, and our own optimiser moves the atoms and the cell, with the stress corrected for the finite cutoff."}, "structure": {"cell": {"a": 9.548, "b": 2.88, "c": 4.482}, "sites": [["Al", "4c", 0.1463, 0.25, 0.0453], ["O", "4c", 0.3003, 0.25, 0.7846], ["O", "4c", 0.4465, 0.25, 0.3061], ["H", "4c", 0.415, 0.25, 0.0967]], "relaxed_in": "BEEF-vdW", "starting_structure": "a measured one from the Crystallography Open Database", "before_relaxation": {"space_group": "Pnma", "cell": {"a": 9.425, "b": 2.845, "c": 4.401}, "sites": [["Al", "4c", 0.1446, 0.25, 0.0448], ["O", "4c", 0.3012, 0.25, 0.7877], ["O", "4c", 0.4465, 0.25, 0.303], ["H", "4c", 0.4124, 0.25, 0.0905]]}}, "values": {"volume_Å3_per_atom": 7.7, "density_g_per_cm3": 3.23, "formation_energy_eV_per_atom": -2.26, "band_gap_eV": 5.51, "least_direct_gap_eV": 5.51, "magnetic_order": "none"}, "measured": ["Measured at an unlisted temperature: a = 9.425 Å, b = 2.845 Å and c = 4.401 Å (Hill, Physics and Chemistry of Minerals, 1979; COD 9005758). The relaxed volume is 4.4% larger. In the measured cell, the relaxed fractional coordinates put every atom within 0.04 Å of its measured place."], "notes_on_the_results": {"notes": ["Relaxed AlO(OH): space group Pnma, 16 atoms in the primitive cell, 7.70 Å³ per atom, 3.23 g/cm³", "Neighbours: Al has 6 O at 1.87 to 2.02 Å [AlO₆ octahedron, angles 76 to 101°]. O1 has 1 H at 1.78 Å on another atom and 3 Al (2 at 1.87 and 1 at 1.88 Å). O2 has 1 H at 0.99 Å and 3 Al (2 at 2.00 and 1 at 2.02 Å). H has 1 O at 0.99 Å, and faces 1 O at 1.78 Å (O–H···O 160°). The shortest Al–Al distance is 2.88 Å.", "Formation energy: −2.260 eV per atom, from fcc Al (space group Fm-3m), O₂ molecules and H₂ molecules.", "Magnetism: no moments survive from a start with parallel spins.", "Band gap (BEEF-vdW): 5.51 eV, direct, at Γ."]}, "run_times": {"this_calculation": ["VASP, BEEF-vdW single point, 2 runs (16 atoms): 37 s (48 k-points, spin-polarised, light settings) and 42 s (160 k-points) on 32 vCPUs (Intel Xeon).", "The learned potential PET-OMat, finite-difference Hessian to precondition DFT's relaxation (16 atoms): 10 s on 4 vCPUs (AMD EPYC).", "VASP, BEEF-vdW relaxation (16 atoms, 48 k-points, 5 steps): 94 s on 32 vCPUs (Intel Xeon).", "VASP, BEEF-vdW single point with band energies (16 atoms, 80 k-points, bands at 122 k-points): 62 s on 32 vCPUs (Intel Xeon).", "Together these used 2.1 vCPU-hours."]}}